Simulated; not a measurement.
{"formula": "RbZn2F6", "space_group": "P-31m", "property": "magnetic ordering temperature, exchange couplings and magnons", "method": {"name": "r²SCAN linear response, with a classical Monte Carlo", "program": "The DFT code and UppASD 6.0.2", "known_error": "Our tests had too few crystals with such spins to give its error, but a weak ferromagnet's temperature can be over ten times too high."}, "notes": ["These values belong to the calculated collinear order, which may well not be the real one, and another order would have others.", "The spins are turned slightly, with all the electrons free to relax, and the energy is mapped on E = −Σ J e·e over pairs of unit vectors, so a positive J favours parallel spins.", "The response is on a k-mesh of 648 points, with 102 empty bands and a smearing of 0.1 eV.", "The Curie–Weiss temperature is much rougher than an ordering temperature, and can have the wrong sign where couplings compete.", "The remaining notes are on the crystal's structure and ground state.", "Without a U, r²SCAN can turn an insulating oxide or halide with moments into a metal.", "r²SCAN can give a metal moments that are too large, or that the real one lacks, and can choose the wrong order."], "caution": "Some of these results are doubtful; see the notes after them.", "structure": {"cell": {"a": 5.289, "c": 6.062}, "sites": [["Rb", "1a", 0, 0, 0], ["Zn", "2d", "1/3", "2/3", 0.5], ["F", "6k", 0.3888, 0, 0.3174]], "relaxed_in": "r²SCAN", "starting_structure": "a calculated one from the Alexandria database"}, "values": {"curie_temperature_K": null}, "ground_state": {"method": "r²SCAN", "program": "dft", "energy_above_hull_meV_per_atom": 42, "magnetic_order": "ferromagnetic", "kind_of_order_is_decided_in_this_method": false}, "notes_on_the_results": {"notes": ["None of the figures below is given as a value, since its spins lie on molecules or small clusters, whose atoms turn together, and the model takes each atom for a spin of its own.", "An oxide or a halide without a gap is often a false metal, whose couplings can be far from the real crystal's.", "In this calculation it is a metal. Its spins are Zn 0.25 and F 0.08 μB, with what they induce around them.", "The chief couplings in meV, each with the first atom's number of such neighbours: Zn–F +19.3 (6 at 1.98 Å), +0.8 (6 at 4.58 Å), +0.06 (6 at 7.00 Å), 0.00 (6 at 7.00 Å); F–F +1.1 (1 at 2.51 Å), +0.9 (4 at 2.83 Å), −3.3 (2 at 3.02 Å), +0.06 (2 at 3.56 Å), +7.0 (2 at 3.92 Å); Zn–Zn −3.4 (3 at 3.05 Å).", "All of one atom's couplings add up to: Zn +108, F +50.5 meV. The model fades them out between 7 and 14 Å, and each sum is of the faded ones, though the chief couplings are given whole.", "In the model this order is stable against every small turn, so no spiral, canting or other order lies lower.", "In a classical Monte Carlo (UppASD) it orders at 83 K, against 269 K in mean field. In one direction its order has next to no stiffness, since its layers or chains are hardly coupled or since couplings cancel, and a lone layer or chain of such spins never quite orders. So the Monte Carlo's figure is only an estimate: the temperature at which the order spreads across the finite sample that was simulated, or across one of its layers. Whether and where the real crystal orders would depend on its anisotropy and on quantum fluctuations, which are left out. The Curie–Weiss temperature is +215 K.", "Magnons, by UppASD's linear spin-wave theory without anisotropy: their band is 1890 meV wide, and the stiffness D of ħω = Dq² is 125 meV Å², the geometric mean of three principal values that run from 6.5 to 550. That is an exchange stiffness A of 0.34 pJ/m. The higher magnons would be broadened by the electrons' spin flips. The model holds these small moments at a fixed size, so its magnons may be far off.", "The remaining notes are on the crystal's structure and ground state.", "The crystal lies 42 meV per atom above another structure of this formula, one built by analogy with a form of RbFe₂F₆, in space group Pnma.", "The magnetic order is undecided, since the lowest states are too close to rank with confidence.", "The Zn ions lie on a symmetry axis and, by a rough count from the net moment, may have their d level partly filled. Uniform strains that split it led to no clearly lower state, but no run started from a Jahn–Teller distortion that alternates from ion to ion. So r²SCAN could have missed a gap that needs such a distortion, or an order of the orbitals or charges."]}, "run_times": {"this_property": ["r²SCAN single point (9 atoms, 5×5×5 k-mesh, spin-polarised, light settings): 11 s on 4 vCPUs (Intel Xeon).", "r²SCAN single point with exchange couplings (9 atoms, 648 k-points, spin-polarised): 32 min on 16 vCPUs (Intel Xeon).", "UppASD, classical Heisenberg Monte Carlo temperature scan with the model's ground state and spin waves (8 spins and 2,515 couplings per cell, supercells of some thousands of spins): 58 s on 16 vCPUs (AMD EPYC).", "Together these used 8.8 vCPU-hours."]}}